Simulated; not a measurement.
{"formula": "CdB2O2(OH)4", "space_group": "C2/c", "property": "refractive index and optical absorption", "method": {"name": "r²SCAN by independent particles, moved to HSE06's gap, without excitons, local fields, phonons or spin–orbit coupling", "program": "dft", "known_error": "In our tests on 54 crystals with direct gaps over 1.2 eV, it missed the refractive index measured below the gap by 3% on average, while Abbe numbers were about a quarter too high, and absorption near the edge was often only half the measured."}, "notes": ["The onsets share the error of HSE06's gap. In our tests on 19 crystals other than halides to which it gave over 6 eV, HSE06 missed the measured gap, mostly an edge of absorption, by 0.65 eV on average, and was usually too narrow.", "The remaining notes are on the crystal's structure and ground state.", "The gap in r²SCAN is typically 20 to 30% too narrow, by our tests."], "values": {"refractive_index_at_long_wavelengths": 1.66, "electronic_permittivity": 2.76, "refractive_index_at_589_nm": 1.67, "refractive_index_at_589_nm_by_polarisation": {"at 16° from c": 1.67, "at 20° from a": 1.67, "along b": 1.68}, "birefringence_at_long_wavelengths": 0.012, "birefringence_at_589_nm": 0.012, "abbe_number": 77, "onset_of_direct_absorption_at_1_per_μm_eV": 6.74, "onset_above_band_gap_eV": 0.72, "onset_of_direct_absorption_at_10_per_μm_eV": 7.14, "direct_absorption_at_589_nm_per_μm": 0, "efficiency_of_an_ideal_solar_cell_0.5_μm_thick_by_direct_absorption_percent": 0.0}, "structure": {"cell": {"a": 9.801, "b": 9.304, "c": 4.465, "beta": 94.45}, "sites": [["Cd", "4e", 0, 0.2083, 0.25], ["H", "8f", 0.1108, 0.4764, 0.3496], ["H", "8f", 0.2024, 0.2857, 0.7201], ["B", "8f", 0.2075, 0.0699, 0.8054], ["O", "8f", 0.1386, 0.4182, 0.1815], ["O", "8f", 0.1432, 0.2031, 0.6866], ["O", "8f", 0.1653, 0.0513, 0.112]], "relaxed_in": "r²SCAN", "starting_structure": "a guess, made by putting other elements into another crystal's structure, and relaxing or resizing it with learned potentials"}, "ground_state": {"method": "r²SCAN", "program": "dft", "energy_above_hull_meV_per_atom": 4, "magnetic_order": "none"}, "notes_on_the_results": {"notes": ["Every transition is moved up by 1.27 eV, which makes the least direct gap 6.45 eV, as in HSE06. The band gap in HSE06 is 6.02 eV, and without phonons nothing is absorbed between the two.", "The transition across r²SCAN's least direct gap, at Γ, is weak: its Kane energy 2|p|²/m is 0.60 eV, as a mean over polarisations. The first transition at that point whose mean Kane energy is 1 eV or more lies 0.43 eV higher.", "Some polarisation reaches 1 per μm at 6.50 eV, and at 6.77 eV all of them do, a spread of 0.28 eV. The first polarisation lies at 23° from c and the last at 37° from a, 71° apart.", "Up to 13 eV, the mean ε₂, smoothed by 0.1 eV, has peaks of 1.2 at 9.1 eV and 2.1 at 10.6 eV."]}, "run_times": {"this_property": ["HSE06 single point with band energies (26 atoms, 36 k-points, bands at 5 k-points): 25 s on 16 vCPUs (Intel Xeon).", "r²SCAN single point with independent-particle optics (26 atoms, 80 k-points, 20-point k-mesh for the optics, 122 bands, k·p interpolation between the k-points): 53 s on 4 vCPUs (Intel Xeon).", "r²SCAN single point with independent-particle optics (26 atoms, 80 k-points, 1 k-point for the optics, 40 empty bands): 25 s on 4 vCPUs (Intel Xeon).", "Together these used 12 vCPU-minutes."]}}